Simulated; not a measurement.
{"formula": "Sr3Th2HfP6", "space_group": "C2/m", "property": "relaxed structure and formation energy", "method": {"name": "r²SCAN+rVV10", "program": "our DFT code"}, "notes": ["A learned potential took the relaxation's first steps, and DFT finished it. No distortion of lower symmetry was looked for, except any that an order of spins or orbitals brings, so the crystal may be unstable against one.", "The values with spin–orbit coupling rest on a further run, with no atom moved. All the others leave it out. In our tests on ThN and ThTe, the coupling raised the formation energy by 0.01 eV per atom in our DFT code, but by 0.06 and 0.03 in VASP.", "The hull is built from a list of measured and predicted phases of these elements, in the same method. Most of those were relaxed by a learned potential and then loosely by DFT, which in a few left the potential's cell as it was.", "In our tests the cohesive energies of 22 transition metals missed by 0.4 eV per atom on average, and a compound carries its elements' errors in proportion.", "In our tests the cohesive energies of Th to Cm missed by up to 1 eV per atom.", "A label such as Sr1 counts that element's sites, in the structure's order.", "Our list of phases has no other structure of this formula, so none was compared.", "Thorium has no stable isotope, so this crystal is radioactive."], "caution": "Some of these results are doubtful; see the notes after them.", "structure": {"cell": {"a": 7.172, "b": 12.425, "c": 7.361, "beta": 109.02}, "sites": [["Sr", "2a", 0, 0, 0], ["Sr", "4g", 0, 0.3313, 0], ["Th", "4h", 0, 0.1663, 0.5], ["Hf", "2d", 0, 0.5, 0.5], ["P", "4i", 0.258, 0, 0.7191], ["P", "8j", 0.2308, 0.3421, 0.719]], "relaxed_in": "r²SCAN+rVV10", "before_relaxation": {"source": "a calculated one from the Alexandria database", "space_group": "C2/m", "cell": {"a": 7.19, "b": 12.457, "c": 7.384, "beta": 109.02}, "sites": [["Sr", "2a", 0, 0, 0], ["Sr", "4g", 0, 0.3315, 0], ["Th", "4h", 0, 0.1663, 0.5], ["Hf", "2d", 0, 0.5, 0.5], ["P", "4i", 0.2572, 0, 0.7179], ["P", "8j", 0.2306, 0.3419, 0.7179]]}}, "values": {"formation_energy_eV_per_atom": -1.524, "energy_above_hull_meV_per_atom": 30, "cohesive_energy_eV_per_atom": 5.4, "band_gap_eV": 0.35, "gap_is_direct": false, "least_direct_gap_eV": 0.73, "density_g_per_cm3": 5.84, "volume_Å3_per_atom": 25.84, "magnetic_order": "none", "formation_energy_with_spin_orbit_eV_per_atom": -1.524, "band_gap_with_spin_orbit_eV": 0.29, "least_direct_gap_with_spin_orbit_eV": 0.64, "dimensions_of_bonding": 3, "is_polar": false, "nearest_neighbours_Å": {"Hf–P": 2.73, "Th–P": 2.89, "Sr–P": 3.04}, "neighbours": {"Sr1": "6 P (4 at 3.04 and 2 at 3.19 Å) [SrP₆ octahedron, angles 80 to 100°]", "Sr2": "6 P (2 at 3.04, 2 at 3.06 and 2 at 3.17 Å) [SrP₆ octahedron, angles 80 to 97°]", "Th": "6 P at 2.89 Å [ThP₆ octahedron, angles 82 to 95°]", "Hf": "6 P at 2.73 Å [HfP₆ octahedron]", "P1": "1 Hf at 2.73 Å, 2 Th at 2.89 Å and 3 Sr (2 at 3.06 and 1 at 3.19 Å)", "P2": "1 Hf at 2.73 Å, 2 Th at 2.89 Å and 3 Sr (2 at 3.04 and 1 at 3.17 Å)"}, "lowest_mixture_of_other_formulas": [{"formula": "SrThP2", "space_group": "R-3m", "share_of_atoms": 0.667, "formation_energy_eV_per_atom": -1.625, "structure_is_from": "Alexandria"}, {"formula": "SrHfP2", "space_group": "R-3m", "share_of_atoms": 0.333, "formation_energy_eV_per_atom": -1.411, "structure_is_from": "Alexandria"}], "energy_above_that_mixture_meV_per_atom": 30}, "notes_on_the_results": {"notes": ["With a gap as narrow as this crystal's, r²SCAN+rVV10 can put the wrong valley lowest, as it does in Ge.", "Through its 6 P, each Sr shares edges with 6 Sr, 4 Th and 2 Hf, and corners with 4 Th and 2 Hf. Through its 6 P, Th shares edges with 6 Sr, 3 Th and 3 Hf, and corners with 6 Sr. Through its 6 P, Hf shares edges with 6 Sr and 6 Th, and corners with 6 Sr.", "The formation energy is relative to fcc Sr (ferromagnetic in r²SCAN+rVV10, unlike the real metal; the moments lower that metal by about 8 meV per Sr atom), fcc Th, hcp Hf and black P (measured enthalpies usually start from red P or else from white P, which lies higher).", "No moments survive from a start with parallel spins.", "The band gap is indirect, from Γ to the zone-boundary point k = (0, 1, 0). The least direct gap lies at the zone-boundary point k = (0.5, 0.5, −0.5). Here k is in the reciprocal axes of the conventional cell.", "In r²SCAN+rVV10, a gap as narrow as this crystal's is often half the real one, or less."], "on_the_method": {"known_error": "On compounds with a large volume per atom in our tests, it missed measured formation enthalpies by 0.06 eV per atom and volumes by 1.7% on average. Its competing phases and elements may have used any of our builds. Put on one zero, their energies agreed within 0.13 meV per atom in nine of ten, but about one magnetic run in fifty ended in another state."}}, "run_times": {"relaxation_and_ground_state": ["The learned potential PET-MAD, first guess at the structure, which DFT may not use (12 atoms): 16 s on 4 vCPUs (AMD EPYC).", "Our DFT code, r²SCAN+rVV10 single point, 4 runs (12 atoms): from 8 s (36 k-points, light settings) to 18 s (36 k-points, spin-polarised, light settings) on 4 vCPUs (Intel Xeon), summing to 54 s.", "Our DFT code, r²SCAN+rVV10 single point, 2 runs (12 atoms): 6 s (135 k-points) and 11 s (192 k-points) on 16 vCPUs.", "Our DFT code, r²SCAN+rVV10 relaxation (12 atoms, 4×4×4 k-mesh, 4 steps): 10 s on 16 vCPUs (Intel Xeon).", "Our DFT code, r²SCAN+rVV10 single point with band energies, 4 runs (12 atoms, 80 k-points): from 5 s (bands at 17 k-points) to 18 s (bands at 151 k-points) on 16 vCPUs, summing to 39 s.", "Our DFT code, r²SCAN+rVV10+SOC single point with band energies (12 atoms, 36 k-points, bands at 11 k-points): 7 s on 16 vCPUs (AMD EPYC).", "Together these used 24 vCPU-minutes."]}}